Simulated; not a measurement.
{"formula": "Rb2Au2PuSe4", "space_group": "C2/m", "property": "magnetic ground state among collinear orders", "method": {"name": "r²SCAN+rVV10", "program": "dft", "known_error": "On compounds of Ce, Yb and the actinides in our tests, it told rightly whether a magnet has a net moment or is an antiferromagnet in 29 of 41, and gave moments to 30 of 43 that have no magnetic order."}, "notes": ["The moments are spins alone, and a site's is that within a sphere whose radius is about 0.4 of its atom's shortest bond.", "A label such as Se1 counts that element's sites, in the structure's order.", "The values with spin–orbit coupling rest on a further run, with no atom moved and the spins started along c. All the others leave it out. A small change in an actinide's spin doesn't show that the coupling matters little.", "A partly filled 5f shell has several states in r²SCAN, and a calculation can end in one that is up to 0.1 eV per atom above the lowest, with another gap and another ranking of the magnetic orders.", "The moments on plutonium are the spins alone, without the orbital moment, which opposes the spin and is usually as large or larger. The real moments on plutonium, and their order, may be quite different, or they may vanish. With five 5f electrons plutonium's real moment is about 1 μB at most, and with six it is zero, so a larger spin here doesn't mean a larger real moment.", "r²SCAN puts the filled 5f levels of plutonium too high and the empty ones too low, which can close a gap.", "r²SCAN+rVV10 can give a metal moments that are too large, or that the real one lacks, and can choose the wrong order."], "caution": "Some of these results are doubtful; see the notes after them.", "structure": {"cell": {"a": 15.077, "b": 4.2, "c": 8.147, "beta": 108.68}, "sites": [["Rb", "4i", 0.1329, 0, 0.5743], ["Au", "4i", 0.3261, 0, 0.0078], ["Pu", "2a", 0, 0, 0], ["Se", "4i", 0.195, 0, 0.1988], ["Se", "4i", 0.4905, 0, 0.2374]], "relaxed_in": "r²SCAN+rVV10", "starting_structure": "a calculated one from the Alexandria database"}, "values": {"magnetic_order": "antiferromagnetic", "kind_of_order_is_decided_in_this_method": false, "net_moment_μB_per_formula_unit": 0.0, "site_moments_μB": {"Au": [0.05, -0.05], "Pu": [4.39, -4.39], "Se1": [0.07, -0.07], "Se2": [0.08, -0.08]}, "with_spin_orbit": {"sizes_of_spin_moments_μB": {"Pu": 4.16}}, "without_it_on_the_same_k_points": {"sizes_of_spin_moments_μB": {"Pu": 4.39}}, "list_of_orders": [{"order": "spins opposed in none of the Pu–Pu pairs at 4.20 Å, all at 7.83 Å and all at 8.15 Å", "energy_meV_per_magnetic_atom": -4.5}, {"order": "spins opposed in none of the Pu–Pu pairs at 4.20 Å, all at 7.83 Å and half at 8.15 Å", "energy_meV_per_magnetic_atom": -4.2}, {"order": "spins opposed in none of the Pu–Pu pairs at 4.20 Å, all at 7.83 Å and none at 8.15 Å", "energy_meV_per_magnetic_atom": -3.9}, {"order": "the ground state's order (spins opposed in none of the Pu–Pu pairs at 4.20 Å, half at 7.83 Å and all at 8.15 Å)", "energy_meV_per_magnetic_atom": -3.1}, {"order": "parallel spins", "energy_meV_per_magnetic_atom": 0}, {"order": "spins opposed in all of the Pu–Pu pairs at 4.20 Å, half at 7.83 Å and all at 8.15 Å", "energy_meV_per_magnetic_atom": 9.5}]}, "ground_state": {"method": "r²SCAN+rVV10", "program": "dft", "energy_above_hull_meV_per_atom": 50}, "notes_on_the_results": {"notes": ["By their coarse meshes of k-points, the list's energies can be several meV off.", "The magnetic order is undecided, since the lowest states are too close to rank with confidence. One of them has a net moment of 4.1 μB per formula unit, and the values are for another. Spins are parallel out to 4.20 Å, and opposed in half of the Pu–Pu pairs at 7.83 Å and in all at 8.15 Å. The spins form (1 0 −1) layers 4.0 Å apart, two up and two down.", "This is the lowest state found from nine collinear starts. The list's distances and energies, per Pu, are from rougher runs with fewer k-points, on the structure relaxed from parallel spins. With the full k-points, and relaxed only where that promised a gain, this state lies 2.4 meV per Pu below parallel spins. Relaxing this order promised next to no gain, so its structure is the one to which the parallel start relaxed. The order that is lowest in the list has no final run to set against this one, so the pattern of the opposed spins is in doubt. The list leaves out further states, from −1.7 up.", "Spin–orbit coupling takes the ground state's density of states at the Fermi level from 0.31 to 0.38 per eV per atom."]}}